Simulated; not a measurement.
{"formula": "C12H15Cl2O4P", "space_group": "P2_1", "property": "electric field gradients and quadrupole couplings", "method": {"name": "r²SCAN+rVV10", "program": "dft", "known_error": "In our tests on 74 crystals, 83 quadrupole couplings of various elements lay typically 10% from the measured ones, and within 25% four times in five, though small ones can be far off."}, "notes": ["The gradients are for atoms at rest. Vzz is the tensor's principal value of largest size. A coupling is the size of eQVzz/h, for the isotope's tabulated quadrupole moment Q (Stone, IAEA, INDC(NDS)-0833, 2021). A site's number counts its element's sites in the structure's order.", "Our tests had no ²H. Where water or a CH₃, NH₃ or NH₄ group turns, a measured coupling is an average, and can be far smaller.", "The remaining notes are on the crystal's structure and ground state.", "In a crystal of molecules, the gap in r²SCAN+rVV10 was typically 35 to 45% narrower than by G₀W₀ in our tests."], "caution": "Some of these results are doubtful; see the notes after them.", "values": {"sites": {"C1": {"Vzz_1e21_V_per_m2": 3.09, "asymmetry": 0.42}, "C2": {"Vzz_1e21_V_per_m2": 1.98, "asymmetry": 0.39}, "C3": {"Vzz_1e21_V_per_m2": 2.31, "asymmetry": 0.27}, "C4": {"Vzz_1e21_V_per_m2": 3.06, "asymmetry": 0.11}, "C5": {"Vzz_1e21_V_per_m2": -3.39, "asymmetry": 0.54}, "C6": {"Vzz_1e21_V_per_m2": -3.3, "asymmetry": 0.66}, "C7": {"Vzz_1e21_V_per_m2": 5.35, "asymmetry": 0.17}, "C8": {"Vzz_1e21_V_per_m2": 1.88, "asymmetry": 0.15}, "C9": {"Vzz_1e21_V_per_m2": 0.67, "asymmetry": 0.29}, "C10": {"Vzz_1e21_V_per_m2": -0.136, "asymmetry": 0.84}, "C11": {"Vzz_1e21_V_per_m2": 5.55, "asymmetry": 0.17}, "C12": {"Vzz_1e21_V_per_m2": 0.81, "asymmetry": 0.43}, "H1": {"Vzz_1e21_V_per_m2": 2.52, "asymmetry": 0.06, "isotope": "2H", "quadrupole_coupling_size_MHz": 0.174, "highest_NQR_line_MHz": 0.133}, "H2": {"Vzz_1e21_V_per_m2": 2.91, "asymmetry": 0.07, "isotope": "2H", "quadrupole_coupling_size_MHz": 0.201, "highest_NQR_line_MHz": 0.155}, "H3": {"Vzz_1e21_V_per_m2": 2.99, "asymmetry": 0.19, "isotope": "2H", "quadrupole_coupling_size_MHz": 0.206, "highest_NQR_line_MHz": 0.165}, "H4": {"Vzz_1e21_V_per_m2": 2.78, "asymmetry": 0.04, "isotope": "2H", "quadrupole_coupling_size_MHz": 0.192, "highest_NQR_line_MHz": 0.146}, "H5": {"Vzz_1e21_V_per_m2": 2.73, "asymmetry": 0.08, "isotope": "2H", "quadrupole_coupling_size_MHz": 0.189, "highest_NQR_line_MHz": 0.145}, "H6": {"Vzz_1e21_V_per_m2": 2.85, "asymmetry": 0.07, "isotope": "2H", "quadrupole_coupling_size_MHz": 0.197, "highest_NQR_line_MHz": 0.151}, "H7": {"Vzz_1e21_V_per_m2": 2.63, "asymmetry": 0.09, "isotope": "2H", "quadrupole_coupling_size_MHz": 0.182, "highest_NQR_line_MHz": 0.14}, "H8": {"Vzz_1e21_V_per_m2": 2.75, "asymmetry": 0.03, "isotope": "2H", "quadrupole_coupling_size_MHz": 0.19, "highest_NQR_line_MHz": 0.144}, "H9": {"Vzz_1e21_V_per_m2": 2.77, "asymmetry": 0.03, "isotope": "2H", "quadrupole_coupling_size_MHz": 0.192, "highest_NQR_line_MHz": 0.145}, "H10": {"Vzz_1e21_V_per_m2": 2.89, "asymmetry": 0.08, "isotope": "2H", "quadrupole_coupling_size_MHz": 0.2, "highest_NQR_line_MHz": 0.154}, "H11": {"Vzz_1e21_V_per_m2": 2.77, "asymmetry": 0.03, "isotope": "2H", "quadrupole_coupling_size_MHz": 0.191, "highest_NQR_line_MHz": 0.145}, "H12": {"Vzz_1e21_V_per_m2": 2.77, "asymmetry": 0.03, "isotope": "2H", "quadrupole_coupling_size_MHz": 0.191, "highest_NQR_line_MHz": 0.145}, "H13": {"Vzz_1e21_V_per_m2": 2.68, "asymmetry": 0.08, "isotope": "2H", "quadrupole_coupling_size_MHz": 0.185, "highest_NQR_line_MHz": 0.142}, "H14": {"Vzz_1e21_V_per_m2": 2.8, "asymmetry": 0.04, "isotope": "2H", "quadrupole_coupling_size_MHz": 0.194, "highest_NQR_line_MHz": 0.147}, "H15": {"Vzz_1e21_V_per_m2": 2.73, "asymmetry": 0.08, "isotope": "2H", "quadrupole_coupling_size_MHz": 0.189, "highest_NQR_line_MHz": 0.145}, "P": {"Vzz_1e21_V_per_m2": 6.09, "asymmetry": 0.79}, "O1": {"Vzz_1e21_V_per_m2": 15.3, "asymmetry": 0.63, "isotope": "17O", "quadrupole_coupling_size_MHz": 9.46, "highest_NQR_line_MHz": 2.66}, "O2": {"Vzz_1e21_V_per_m2": 7.29, "asymmetry": 0.26, "isotope": "17O", "quadrupole_coupling_size_MHz": 4.51, "highest_NQR_line_MHz": 1.34}, "O3": {"Vzz_1e21_V_per_m2": 16.9, "asymmetry": 0.9, "isotope": "17O", "quadrupole_coupling_size_MHz": 10.5, "highest_NQR_line_MHz": 2.82}, "O4": {"Vzz_1e21_V_per_m2": 15.2, "asymmetry": 0.6, "isotope": "17O", "quadrupole_coupling_size_MHz": 9.42, "highest_NQR_line_MHz": 2.66}, "Cl1": {"Vzz_1e21_V_per_m2": 35.4, "asymmetry": 0.13, "Vzz_axis": "towards a neighbouring C", "isotope": "35Cl", "quadrupole_coupling_size_MHz": 69.9, "highest_NQR_line_MHz": 35.0}, "Cl2": {"Vzz_1e21_V_per_m2": 35.2, "asymmetry": 0.13, "Vzz_axis": "towards a neighbouring C", "isotope": "35Cl", "quadrupole_coupling_size_MHz": 69.6, "highest_NQR_line_MHz": 34.9}}}, "structure": {"cell": {"a": 6.932, "b": 9.623, "c": 10.419, "beta": 93.49}, "sites": [["C", "2a", 0.0147, 0, 0.3819], ["C", "2a", 0.0355, 0.5859, 0.7358], ["C", "2a", 0.0692, 0.2376, 0.0953], ["C", "2a", 0.1069, 0.1644, 0.2087], ["C", "2a", 0.1146, 0.7305, 0.9655], ["C", "2a", 0.2201, 0.5862, 0.7971], ["C", "2a", 0.2287, 0.9336, 0.6846], ["C", "2a", 0.2609, 0.6552, 0.9127], ["C", "2a", 0.311, 0.1395, 0.8234], ["C", "2a", 0.3736, 0.0502, 0.712], ["C", "2a", 0.3909, 0.1369, 0.5908], ["C", "2a", 0.4305, 0.4826, 0.2533], ["H", "2a", 0.0955, 0.4193, 0.6096], ["H", "2a", 0.18, 0.2993, 0.0537], ["H", "2a", 0.1891, 0.8412, 0.4015], ["H", "2a", 0.1722, 0.1902, 0.8006], ["H", "2a", 0.2046, 0.8768, 0.7724], ["H", "2a", 0.2509, 0.1656, 0.2553], ["H", "2a", 0.2765, 0.8614, 0.6123], ["H", "2a", 0.2956, 0.0749, 0.9086], ["H", "2a", 0.3192, 0.5611, 0.2327], ["H", "2a", 0.4047, 0.6518, 0.9591], ["H", "2a", 0.383, 0.4175, 0.3314], ["H", "2a", 0.418, 0.2204, 0.8465], ["H", "2a", 0.4514, 0.0767, 0.5144], ["H", "2a", 0.4409, 0.4177, 0.1678], ["H", "2a", 0.4799, 0.2287, 0.6103], ["P", "2a", 0.0144, 0.0988, 0.5316], ["O", "2a", 0.0388, 0.9868, 0.6419], ["O", "2a", 0.1622, 0.683, 0.4582], ["O", "2a", 0.2012, 0.9399, 0.3767], ["O", "2a", 0.2031, 0.1911, 0.5415], ["Cl", "2a", 0.1657, 0.8213, 0.107], ["Cl", "2a", 0.411, 0.5024, 0.7298]], "relaxed_in": "r²SCAN+rVV10", "starting_structure": "a measured one from the Crystallography Open Database"}, "ground_state": {"method": "r²SCAN+rVV10", "program": "dft", "energy_above_hull_meV_per_atom": 179, "magnetic_order": "none"}, "notes_on_the_results": {"notes": ["By Löwdin's projections, Cl1's p orbital along the axis of Vzz holds 1.26 electrons, and the two across it 1.93 each on average; Cl2's p orbital along the axis of Vzz holds 1.26 electrons, and the two across it 1.93 each on average. These counts move charge from anions to cations, so they compare only between sites with like neighbours, and to about 0.03 electron. In our tests such counts followed large changes of a gradient, but not always those of about 10%.", "Where the asymmetry is near 1, Vzz's sign and axis say little.", "The remaining notes are on the crystal's structure and ground state.", "Its volume ends 7% smaller than in the measured structure from which it began. The calculation leaves out thermal and zero-point expansion."]}, "run_times": {"this_property": ["r²SCAN+rVV10 single point with electric field gradients (68 atoms, 60 k-points): 28 s on 16 vCPUs (AMD EPYC).", "r²SCAN+rVV10 single point (68 atoms, 60 k-points): 53 s on 16 vCPUs (AMD EPYC).", "Together these used 22 vCPU-minutes."]}}